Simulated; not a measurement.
{"subject": "A step of wet etching: the Si–N bond of Si(NHSiH₃)₂(NH₂)–NHSiH₃, attacked in water by water, helped by NH₃, with 3 further water molecules", "context": "The cluster is a free molecule that stands for one site of silicon nitride, with no lattice to hold it. The etchant is met in ammonia and the SC-1 clean. Clusters and etchants are crossed systematically, so this needn't be a workable etch, and one step's rate isn't a film's etch rate.", "cluster_smiles": "N[Si:1](N[SiH3])(N[SiH3])[NH:2][SiH3]", "etchant_smiles": "[OH2:3].N", "numbered_atoms": "1 is the centre, 2 leaves it, and 3 or an atom like it attacks. Protons on N, O, S and halogens are free to move, so the names are of the starting forms.", "total_charge": 0, "method": {"search": "A learned potential (OrbMol-v2), with a correction for the solvent that we fitted to DFT, searched at random for the complexes, intermediates and saddles, with protons passing directly or by way of the other molecules. It kept only paths on which the named etchant breaks the named bond, though a water may bind the centre too, and which leave the cluster's other bonds whole. So an attack by another of the molecules, on another bond or on a capping group may be faster. Most of that search ran on a quicker network that we taught to copy the potential, which then refined the lowest. All structures are closed shells, so no path by way of radicals, or of the solid's own electrons and holes, was searched.", "structures_and_vibrations": "B3LYP-D4 in PySCF, in a C-PCM continuum of water with SMD's radii (but at least 2 Å for metals), then converged the lowest candidates, followed each saddle downhill to both its ends by relaxations in short steps, and gave the vibrations, by differences of its forces. Its basis is def2-SVP on H to F, and def2-TZVP on heavier atoms without the main groups' f functions, with diffuse functions on N, chalcogens and halogens. Every structure, vibration and energy here is from DFT or beyond. ", "energies": "Final energies are single points by PySCF, in the def2-TZVPD basis with density fitting, in SMD's continuum of water at 25 °C, with SMD18's radii for Br and I and at least 2 Å for each metal. Elements past Kr have def2's scalar-relativistic core potentials, and there is no other relativity, no spin–orbit coupling and no counterpoise correction. The second continuum is C-PCM, with 1.2 times the van der Waals radii (1.32 Å for H, and at least 2.4 Å for metals) and no surface tensions. The values in a vacuum are on the same structures. There most ions with two or more negative charges don't bind their last electrons, which only the basis holds in. CCSD(T) is a composite estimate of its basis limit in a vacuum, with ωB97M-V's solvation energy added: Hartree–Fock in quadruple zeta, MP2's correlation extrapolated from triple and quadruple zeta (both by PySCF), and Psi4's DLPNO-CCSD(T) less its local MP2 in triple zeta, with its normal cut-offs, but for a tight one on pairs and looser ones on triples. The bases are jun-cc-pV(n+d)Z for H, B to F and Al to Cl, cc-pwCVnZ for the d block, and aug-cc-pwCVnZ less its highest diffuse shell for the heavier p block, with core potentials from Cu on. The d block's outer cores and the heavier p block's d shells are correlated, and other cores are frozen. On 14 small reactions of ours, the local approximation was 0.014 eV (0.6% of their mean size) from canonical CCSD(T) on average, and at most 0.04 eV (3%), and bound every complex a little too weakly.", "charges_and_bond_orders": "Charges, Wiberg's bond orders (both in intrinsic atomic orbitals) and frontier levels are ωB97M-V's in SMD. Atoms are numbered by their lines in that point's own structure, and angles are in degrees.", "free_energies": "A free energy adds to each method's energy the zero-point and thermal terms of a rigid rotor and harmonic oscillator, with Grimme's free-rotor entropy for soft modes, at 1 mol/L. Each state is the lowest arrangement that was found for it, with no symmetry number or entropy of conformers, so values are for one bond. Changes of conformer and of hydrogen bonds, the moves of protons away from an intermediate's centre or within the reactants' and products' complexes, and a metal's uptake of water are all taken to be fast.", "barriers_and_rates": "The barrier is the largest rise in free energy along the path, from the separate reactants, their complex, or any intermediate that is reached before that rise's top. B3LYP-D4, with estimated thermal terms, judges which minima off the path are so reached. But where such a minimum seemed deep enough to raise the barrier, and its way in lay within about 30 kJ/mol of that top, ωB97M-V at 25 °C settles it for all methods. Every method's barrier is along the path that is lowest by ωB97M-V, which needn't be its own lowest. Rates are Eyring's, with no tunnelling or recrossing. The continuum is that of pure water at 25 °C at every temperature, which is a rough stand-in for a hot or concentrated bath, and its own entropy is counted in the energy. Bringing molecules together costs a gas's entropy here, so a barrier from the separate reactants probably grows too fast with temperature, by roughly 15 kJ/mol in 100 K, and these rates give no reliable activation energy."}, "known_errors": "These calculations missed their check against measurements, in every method. On 31 measured rates of molecules in water, ωB97M-V's barriers are 13 kJ/mol (17%) off on average, which is over a hundredfold in rate. It orders 49 of 53 clearly different pairs of molecules' rates rightly, but its differences are about as far off as the measured ones are large. Against 19 etch rates of Si, Ge and their compounds, each taken as one site's barrier, it's 27 kJ/mol (30%) off, and orders only 16 of 21 clear pairs rightly, so it doesn't predict selectivities. Its 22 activation energies are 30 kJ/mol (51%) too low on average. No molecule tested an oxidation, fluoride's attack on Si, or any bond of Si or Ge but Si–O, and nothing tested HfO₂, ZrO₂, a low-k film or any III–V compound but AlN. For Si–N bonds, ωB97M-V's barriers are 38 kJ/mol (40%) too low on average against six etch rates of silicon nitride, and they wrongly make it faster than silica in dilute HF. Water's own path also runs in such a bath, so a barrier above water's doesn't mean that this etchant slows the step. In our own tests, three new searches in place of the one, with an earlier and less thorough way of following them up, moved 102 barriers by 4 kJ/mol (6%) on average, 13 of them by over 10, and by at most 26. Converging and vibrating the structures again in a triple-zeta basis on every atom moved 21 smaller cases' barriers by 1.2 kJ/mol (1.4%) on average, and by at most 4. The forces leave out the grid's response. Adding it, on a finer grid, moved 34 structures' free energies by 0.3 kJ/mol on average (0.4% of a typical barrier), and by at most 3.", "separate_reactants": {"about": "The zero of every level is the cluster alone at 1 mol/L, and the etchant together with its waters at 1 mol/L, each in the continuum.", "cluster": {"centre": "Si2", "centre's_charge": 1.76, "centre's_neighbours": [{"atoms": "Si2–N7", "group": "NH(Si), which leaves", "length_ang": 1.724, "bond_order": 0.75, "charge": -1.2, "hydrogen_bonds_accepted": 0}, {"atoms": "Si2–N1", "group": "NH₂", "length_ang": 1.716, "bond_order": 0.82, "charge": -1.05, "hydrogen_bonds_accepted": 0, "angle_from_the_leaving_atom": 110}, {"atoms": "Si2–N3", "group": "NH(Si)", "length_ang": 1.729, "bond_order": 0.73, "charge": -1.2, "hydrogen_bonds_accepted": 0, "angle_from_the_leaving_atom": 106}, {"atoms": "Si2–N5", "group": "NH(Si)", "length_ang": 1.72, "bond_order": 0.76, "charge": -1.19, "hydrogen_bonds_accepted": 0, "angle_from_the_leaving_atom": 109}], "highest_filled_eV": -9.426, "lowest_empty_eV": 0.859}, "etchant_with_its_waters": {"molecules": "NH₃ + 4 H₂O", "highest_filled_eV": -10.638, "imaginary_modes_counted_as_real_per_cm": ["34i"]}}, "mechanism": "associative: the centre takes a new group, and the bond breaks afterwards", "lowest_path_found": [{"point": "the reactants' complex", "molecules": "Si₄H₁₄N₄ + NH₃ + 4 H₂O", "free_energy_at_25_C_kJ_per_mol": {"ωB97M-V": 22.2, "PBE0-D3(BJ)": 14.9, "r²SCAN-D4": 15.5, "LC-ωPBE-D3(BJ)": 22.3, "ωB97M-V in C-PCM": 24.7}, "energy_without_thermal_terms_by_ωB97M-V_kJ_per_mol": -42.4, "centre": "Si2", "centre's_charge": 1.74, "centre's_neighbours": [{"atoms": "Si2–N7", "group": "NH(Si), which leaves", "length_ang": 1.714, "bond_order": 0.78, "charge": -1.19, "hydrogen_bonds_accepted": 0}, {"atoms": "Si2–N1", "group": "NH₂", "length_ang": 1.735, "bond_order": 0.76, "charge": -1.01, "hydrogen_bonds_accepted": 1, "angle_from_the_leaving_atom": 107}, {"atoms": "Si2–N3", "group": "NH(Si)", "length_ang": 1.725, "bond_order": 0.75, "charge": -1.19, "hydrogen_bonds_accepted": 0, "angle_from_the_leaving_atom": 108}, {"atoms": "Si2–N5", "group": "NH(Si)", "length_ang": 1.719, "bond_order": 0.77, "charge": -1.19, "hydrogen_bonds_accepted": 0, "angle_from_the_leaving_atom": 114}]}, {"point": "saddle 1", "what": "Between the two ends of its descents, Si2–O9 forms and H28 moves from O9 to N10.", "unstable_mode_per_cm": "878i", "that_mode_mostly_changes": ["N10–H28", "O9–H28"], "free_energy_at_25_C_kJ_per_mol": {"ωB97M-V": 66.5, "PBE0-D3(BJ)": 57.6, "r²SCAN-D4": 51.5, "LC-ωPBE-D3(BJ)": 60.3, "ωB97M-V in C-PCM": 74.8}, "energy_without_thermal_terms_by_ωB97M-V_kJ_per_mol": -5.2, "centre": "Si2", "centre's_charge": 1.68, "centre's_neighbours": [{"atoms": "Si2–N7", "group": "NH(Si), which leaves", "length_ang": 1.754, "bond_order": 0.74, "charge": -1.17, "hydrogen_bonds_accepted": 0}, {"atoms": "Si2–N1", "group": "NH₂", "length_ang": 1.767, "bond_order": 0.72, "charge": -0.99, "hydrogen_bonds_accepted": 1, "angle_from_the_leaving_atom": 120}, {"atoms": "Si2–N3", "group": "NH(Si)", "length_ang": 1.836, "bond_order": 0.58, "charge": -1.17, "hydrogen_bonds_accepted": 0, "angle_from_the_leaving_atom": 93}, {"atoms": "Si2–N5", "group": "NH(Si)", "length_ang": 1.774, "bond_order": 0.69, "charge": -1.15, "hydrogen_bonds_accepted": 1, "angle_from_the_leaving_atom": 119}, {"atoms": "Si2–O9", "group": "OH₂", "length_ang": 1.933, "bond_order": 0.41, "charge": -0.81, "hydrogen_bonds_accepted": 0, "angle_from_the_leaving_atom": 88}], "other_changing_bonds": [{"atoms": "O9–H28", "length_ang": 1.219, "bond_order": 0.42}, {"atoms": "N10–H28", "length_ang": 1.289, "bond_order": 0.44}]}, {"point": "intermediate 1", "what": "an adduct", "molecules": "Si₄H₁₅N₄O⁻ + NH₄⁺ + 3 H₂O", "free_energy_at_25_C_kJ_per_mol": {"ωB97M-V": 65.8, "PBE0-D3(BJ)": 59.9, "r²SCAN-D4": 55.4, "LC-ωPBE-D3(BJ)": 63.6, "ωB97M-V in C-PCM": 71.5}, "energy_without_thermal_terms_by_ωB97M-V_kJ_per_mol": -18.1, "centre": "Si2", "centre's_charge": 1.68, "centre's_neighbours": [{"atoms": "Si2–N7", "group": "NH(Si), which leaves", "length_ang": 1.764, "bond_order": 0.72, "charge": -1.17, "hydrogen_bonds_accepted": 0}, {"atoms": "Si2–N1", "group": "NH₂", "length_ang": 1.78, "bond_order": 0.69, "charge": -0.98, "hydrogen_bonds_accepted": 1, "angle_from_the_leaving_atom": 119}, {"atoms": "Si2–N3", "group": "NH(Si)", "length_ang": 1.856, "bond_order": 0.56, "charge": -1.17, "hydrogen_bonds_accepted": 0, "angle_from_the_leaving_atom": 91}, {"atoms": "Si2–N5", "group": "NH(Si)", "length_ang": 1.761, "bond_order": 0.73, "charge": -1.17, "hydrogen_bonds_accepted": 0, "angle_from_the_leaving_atom": 121}, {"atoms": "Si2–O9", "group": "OH", "length_ang": 1.879, "bond_order": 0.45, "charge": -0.86, "hydrogen_bonds_accepted": 2, "angle_from_the_leaving_atom": 88}]}, {"point": "saddle 2", "what": "Between the two ends of its descents, H37 moves from O11 to N1.", "unstable_mode_per_cm": "930i", "that_mode_mostly_changes": ["N1–H37", "O11–H37"], "free_energy_at_25_C_kJ_per_mol": {"ωB97M-V": 69.9, "PBE0-D3(BJ)": 60.2, "r²SCAN-D4": 50.1, "LC-ωPBE-D3(BJ)": 62.0, "ωB97M-V in C-PCM": 82.5}, "energy_without_thermal_terms_by_ωB97M-V_kJ_per_mol": -3.5, "centre": "Si2", "centre's_charge": 1.69, "centre's_neighbours": [{"atoms": "Si2–N7", "group": "NH(Si), which leaves", "length_ang": 1.785, "bond_order": 0.67, "charge": -1.16, "hydrogen_bonds_accepted": 1}, {"atoms": "Si2–N1", "group": "NH₂", "length_ang": 1.906, "bond_order": 0.54, "charge": -0.9, "hydrogen_bonds_accepted": 1, "angle_from_the_leaving_atom": 90}, {"atoms": "Si2–N3", "group": "NH(Si)", "length_ang": 1.758, "bond_order": 0.73, "charge": -1.17, "hydrogen_bonds_accepted": 0, "angle_from_the_leaving_atom": 119}, {"atoms": "Si2–N5", "group": "NH(Si)", "length_ang": 1.775, "bond_order": 0.69, "charge": -1.15, "hydrogen_bonds_accepted": 1, "angle_from_the_leaving_atom": 119}, {"atoms": "Si2–O13", "group": "OH", "length_ang": 1.796, "bond_order": 0.51, "charge": -0.9, "hydrogen_bonds_accepted": 0, "angle_from_the_leaving_atom": 90}], "other_changing_bonds": [{"atoms": "N1–H37", "length_ang": 1.34, "bond_order": 0.41}, {"atoms": "O11–H37", "length_ang": 1.183, "bond_order": 0.47}], "other_imaginary_modes_counted_as_real_per_cm": ["42i"]}, {"point": "intermediate 2", "what": "an adduct", "molecules": "Si₄H₁₆N₄O + NH₃ + 3 H₂O", "free_energy_at_25_C_kJ_per_mol": {"ωB97M-V": 9.4, "PBE0-D3(BJ)": 10.4, "r²SCAN-D4": 5.0, "LC-ωPBE-D3(BJ)": 8.0, "ωB97M-V in C-PCM": 22.6}, "energy_without_thermal_terms_by_ωB97M-V_kJ_per_mol": -71.2, "centre": "Si2", "centre's_charge": 1.7, "centre's_neighbours": [{"atoms": "Si2–N7", "group": "NH(Si), which leaves", "length_ang": 1.765, "bond_order": 0.7, "charge": -1.15, "hydrogen_bonds_accepted": 1}, {"atoms": "Si2–N1", "group": "NH₃", "length_ang": 2.047, "bond_order": 0.4, "charge": -0.77, "hydrogen_bonds_accepted": 0, "angle_from_the_leaving_atom": 87}, {"atoms": "Si2–N3", "group": "NH(Si)", "length_ang": 1.762, "bond_order": 0.71, "charge": -1.15, "hydrogen_bonds_accepted": 1, "angle_from_the_leaving_atom": 119}, {"atoms": "Si2–N5", "group": "NH(Si)", "length_ang": 1.748, "bond_order": 0.75, "charge": -1.17, "hydrogen_bonds_accepted": 0, "angle_from_the_leaving_atom": 119}, {"atoms": "Si2–O13", "group": "OH", "length_ang": 1.749, "bond_order": 0.56, "charge": -0.9, "hydrogen_bonds_accepted": 0, "angle_from_the_leaving_atom": 94}]}, {"point": "saddle 3", "what": "Between the two ends of its descents, H33 moves from O12 to N7.", "unstable_mode_per_cm": "748i", "that_mode_mostly_changes": ["O12–H33", "N7–H33"], "free_energy_at_25_C_kJ_per_mol": {"ωB97M-V": 64.0, "PBE0-D3(BJ)": 56.8, "r²SCAN-D4": 48.3, "LC-ωPBE-D3(BJ)": 57.5, "ωB97M-V in C-PCM": 72.4}, "energy_without_thermal_terms_by_ωB97M-V_kJ_per_mol": -7.3, "centre": "Si2", "centre's_charge": 1.73, "centre's_neighbours": [{"atoms": "Si2–N7", "group": "NH₂(Si), which leaves", "length_ang": 1.951, "bond_order": 0.48, "charge": -1.02, "hydrogen_bonds_accepted": 0}, {"atoms": "Si2–N1", "group": "NH₃", "length_ang": 2.015, "bond_order": 0.41, "charge": -0.76, "hydrogen_bonds_accepted": 0, "angle_from_the_leaving_atom": 176}, {"atoms": "Si2–N3", "group": "NH(Si)", "length_ang": 1.752, "bond_order": 0.68, "charge": -1.19, "hydrogen_bonds_accepted": 0, "angle_from_the_leaving_atom": 90}, {"atoms": "Si2–N5", "group": "NH(Si)", "length_ang": 1.732, "bond_order": 0.79, "charge": -1.17, "hydrogen_bonds_accepted": 0, "angle_from_the_leaving_atom": 94}, {"atoms": "Si2–O13", "group": "OH", "length_ang": 1.668, "bond_order": 0.74, "charge": -0.94, "hydrogen_bonds_accepted": 0, "angle_from_the_leaving_atom": 91}], "other_changing_bonds": [{"atoms": "N7–H33", "length_ang": 1.205, "bond_order": 0.52}, {"atoms": "O12–H33", "length_ang": 1.328, "bond_order": 0.34}]}, {"point": "intermediate 3", "what": "an adduct", "molecules": "Si₄H₁₇N₄O⁺ + OH⁻ + NH₃ + 2 H₂O", "free_energy_at_25_C_kJ_per_mol": {"ωB97M-V": 60.5, "PBE0-D3(BJ)": 54.7, "r²SCAN-D4": 46.8, "LC-ωPBE-D3(BJ)": 54.8, "ωB97M-V in C-PCM": 68.7}, "energy_without_thermal_terms_by_ωB97M-V_kJ_per_mol": -11.7, "centre": "Si2", "centre's_charge": 1.72, "centre's_neighbours": [{"atoms": "Si2–N7", "group": "NH₂(Si), which leaves", "length_ang": 2.002, "bond_order": 0.42, "charge": -0.94, "hydrogen_bonds_accepted": 0}, {"atoms": "Si2–N1", "group": "NH₃", "length_ang": 1.989, "bond_order": 0.44, "charge": -0.77, "hydrogen_bonds_accepted": 0, "angle_from_the_leaving_atom": 178}, {"atoms": "Si2–N3", "group": "NH(Si)", "length_ang": 1.739, "bond_order": 0.76, "charge": -1.18, "hydrogen_bonds_accepted": 0, "angle_from_the_leaving_atom": 90}, {"atoms": "Si2–N5", "group": "NH(Si)", "length_ang": 1.755, "bond_order": 0.69, "charge": -1.19, "hydrogen_bonds_accepted": 0, "angle_from_the_leaving_atom": 90}, {"atoms": "Si2–O13", "group": "OH", "length_ang": 1.642, "bond_order": 0.79, "charge": -0.95, "hydrogen_bonds_accepted": 0, "angle_from_the_leaving_atom": 87}]}, {"point": "saddle 4", "what": "Between the two ends of its descents, H28 moves from O13 to O9.", "unstable_mode_per_cm": "684i", "that_mode_mostly_changes": ["O13–H28", "O9–H28"], "free_energy_at_25_C_kJ_per_mol": {"ωB97M-V": 57.8, "PBE0-D3(BJ)": 52.4, "r²SCAN-D4": 43.1, "LC-ωPBE-D3(BJ)": 53.4, "ωB97M-V in C-PCM": 67.4}, "energy_without_thermal_terms_by_ωB97M-V_kJ_per_mol": -5.8, "note": "By ωB97M-V, with the thermal terms, it lies under a neighbouring minimum, and so is no barrier from that side.", "centre": "Si2", "centre's_charge": 1.71, "centre's_neighbours": [{"atoms": "Si2–N7", "group": "NH₂(Si), which leaves", "length_ang": 2.04, "bond_order": 0.39, "charge": -0.95, "hydrogen_bonds_accepted": 0}, {"atoms": "Si2–N1", "group": "NH₃", "length_ang": 2.02, "bond_order": 0.41, "charge": -0.76, "hydrogen_bonds_accepted": 0, "angle_from_the_leaving_atom": 179}, {"atoms": "Si2–N3", "group": "NH(Si)", "length_ang": 1.746, "bond_order": 0.74, "charge": -1.18, "hydrogen_bonds_accepted": 0, "angle_from_the_leaving_atom": 89}, {"atoms": "Si2–N5", "group": "NH(Si)", "length_ang": 1.761, "bond_order": 0.67, "charge": -1.19, "hydrogen_bonds_accepted": 0, "angle_from_the_leaving_atom": 89}, {"atoms": "Si2–O13", "group": "O", "length_ang": 1.61, "bond_order": 0.9, "charge": -1.05, "hydrogen_bonds_accepted": 1, "angle_from_the_leaving_atom": 89}], "other_changing_bonds": [{"atoms": "O9–H28", "length_ang": 1.184, "bond_order": 0.46}, {"atoms": "O13–H28", "length_ang": 1.234, "bond_order": 0.4}]}, {"point": "intermediate 4", "what": "an adduct", "molecules": "Si₄H₁₆N₄O + NH₃ + 3 H₂O", "free_energy_at_25_C_kJ_per_mol": {"ωB97M-V": 45.3, "PBE0-D3(BJ)": 41.4, "r²SCAN-D4": 35.7, "LC-ωPBE-D3(BJ)": 40.4, "ωB97M-V in C-PCM": 59.4}, "energy_without_thermal_terms_by_ωB97M-V_kJ_per_mol": -32.1, "centre": "Si2", "centre's_charge": 1.7, "centre's_neighbours": [{"atoms": "Si2–N7", "group": "NH₂(Si), which leaves", "length_ang": 2.041, "bond_order": 0.39, "charge": -0.95, "hydrogen_bonds_accepted": 0}, {"atoms": "Si2–N1", "group": "NH₃", "length_ang": 2.027, "bond_order": 0.4, "charge": -0.75, "hydrogen_bonds_accepted": 0, "angle_from_the_leaving_atom": 178}, {"atoms": "Si2–N3", "group": "NH(Si)", "length_ang": 1.767, "bond_order": 0.69, "charge": -1.16, "hydrogen_bonds_accepted": 1, "angle_from_the_leaving_atom": 91}, {"atoms": "Si2–N5", "group": "NH(Si)", "length_ang": 1.744, "bond_order": 0.74, "charge": -1.18, "hydrogen_bonds_accepted": 0, "angle_from_the_leaving_atom": 92}, {"atoms": "Si2–O13", "group": "O", "length_ang": 1.606, "bond_order": 0.89, "charge": -1.05, "hydrogen_bonds_accepted": 2, "angle_from_the_leaving_atom": 88}]}, {"point": "saddle 5", "what": "Between the two ends of its descents, Si2–N7 breaks.", "unstable_mode_per_cm": "140i", "that_mode_mostly_changes": ["Si2–N7"], "free_energy_at_25_C_kJ_per_mol": {"ωB97M-V": 46.6, "PBE0-D3(BJ)": 46.7, "r²SCAN-D4": 40.1, "LC-ωPBE-D3(BJ)": 45.7, "ωB97M-V in C-PCM": 60.3}, "energy_without_thermal_terms_by_ωB97M-V_kJ_per_mol": -29.0, "centre": "Si2", "centre's_charge": 1.72, "centre's_neighbours": [{"atoms": "Si2–N7", "group": "NH₂(Si), which leaves", "length_ang": 2.375, "bond_order": 0.21, "charge": -0.97, "hydrogen_bonds_accepted": 0}, {"atoms": "Si2–N1", "group": "NH₃", "length_ang": 1.951, "bond_order": 0.45, "charge": -0.76, "hydrogen_bonds_accepted": 0, "angle_from_the_leaving_atom": 179}, {"atoms": "Si2–N3", "group": "NH(Si)", "length_ang": 1.744, "bond_order": 0.72, "charge": -1.17, "hydrogen_bonds_accepted": 1, "angle_from_the_leaving_atom": 86}, {"atoms": "Si2–N5", "group": "NH(Si)", "length_ang": 1.73, "bond_order": 0.77, "charge": -1.18, "hydrogen_bonds_accepted": 0, "angle_from_the_leaving_atom": 88}, {"atoms": "Si2–O13", "group": "O", "length_ang": 1.589, "bond_order": 0.95, "charge": -1.04, "hydrogen_bonds_accepted": 2, "angle_from_the_leaving_atom": 83}]}, {"point": "the products' complex", "molecules": "Si₃H₁₃N₃O₂ + SiH₅N + NH₃ + 2 H₂O", "free_energy_at_25_C_kJ_per_mol": {"ωB97M-V": -18.5, "PBE0-D3(BJ)": -14.5, "r²SCAN-D4": -26.3, "LC-ωPBE-D3(BJ)": -15.5, "ωB97M-V in C-PCM": -9.4}, "energy_without_thermal_terms_by_ωB97M-V_kJ_per_mol": -93.6, "centre": "Si2", "centre's_charge": 1.75, "centre's_neighbours": [{"atoms": "Si2–N7", "group": "NH₂(Si), which leaves", "length_ang": 3.96, "bond_order": 0, "charge": -1.01, "hydrogen_bonds_accepted": 1}, {"atoms": "Si2–N1", "group": "NH₃", "length_ang": 2.039, "bond_order": 0.4, "charge": -0.77, "hydrogen_bonds_accepted": 0}, {"atoms": "Si2–N3", "group": "NH(Si)", "length_ang": 1.748, "bond_order": 0.74, "charge": -1.18, "hydrogen_bonds_accepted": 0}, {"atoms": "Si2–N5", "group": "NH(Si)", "length_ang": 1.746, "bond_order": 0.74, "charge": -1.18, "hydrogen_bonds_accepted": 0}, {"atoms": "Si2–O9", "group": "OH", "length_ang": 1.752, "bond_order": 0.56, "charge": -0.92, "hydrogen_bonds_accepted": 0}, {"atoms": "Si2–O13", "group": "OH", "length_ang": 1.687, "bond_order": 0.67, "charge": -0.89, "hydrogen_bonds_accepted": 2}]}], "barrier": {"at_25_C_kJ_per_mol": {"ωB97M-V": 69.9, "PBE0-D3(BJ)": 60.2, "r²SCAN-D4": 55.4, "LC-ωPBE-D3(BJ)": 63.6, "ωB97M-V in C-PCM": 82.5}, "range_over_the_methods_kJ_per_mol": 27.1, "that_range_as_percent_of_ωB97M-V's_barrier": 39, "by_ωB97M-V_it_runs": "from the separate reactants to saddle 2", "its_parts_by_ωB97M-V_kJ_per_mol": {"energy_in_a_vacuum": 22.4, "the_continuum": -25.8, "zero_point_energy": 9.9, "thermal_enthalpy": -6.2, "minus_T_times_entropy": 69.7}, "the_same_rise_by_the_structures'_B3LYP-D4_kJ_per_mol": 81.1}, "rates": [{"celsius": 25, "barrier_by_ωB97M-V_kJ_per_mol": 69.9, "log10_of_the_rate_per_second_with_1_mol_per_L_of_etchant": {"ωB97M-V": 0.5, "PBE0-D3(BJ)": 2.2, "r²SCAN-D4": 3.1, "LC-ωPBE-D3(BJ)": 1.6, "ωB97M-V in C-PCM": -1.7}, "log10_of_the_dilute_rate_constant_from_the_separate_reactants_by_ωB97M-V_L_per_mol_s": 0.5}, {"celsius": 80, "barrier_by_ωB97M-V_kJ_per_mol": 82.9, "log10_of_the_rate_per_second_with_1_mol_per_L_of_etchant": {"ωB97M-V": 0.6, "PBE0-D3(BJ)": 2.0, "r²SCAN-D4": 2.8, "LC-ωPBE-D3(BJ)": 1.6, "ωB97M-V in C-PCM": -1.3}}], "net_reaction": {"about": "That bond's reaction with the neutral reagent, between separate molecules in the continuum with no explicit water, each at 1 mol/L but for water, which is pure. Against eight measured equilibria, ωB97M-V's net reactions are 28 kJ/mol (109%) too favourable for the four in which HF replaces a borate's OH, and 6 (47%) off on average for the rest.", "smiles": "N[Si](N[SiH3])(N[SiH3])N[SiH3] + O >> N[SiH3] + N[Si](O)(N[SiH3])N[SiH3]", "free_energy_at_25_C_kJ_per_mol": {"ωB97M-V": -39.2, "PBE0-D3(BJ)": -34.1, "r²SCAN-D4": -42.6, "LC-ωPBE-D3(BJ)": -31.7, "CCSD(T)": -39.2, "ωB97M-V in C-PCM": -44.3}, "energy_without_thermal_terms_by_ωB97M-V_kJ_per_mol": -21.9}, "other_saddles_or_held_points": {"about": "These are the structures' own B3LYP-D4 energies, with no thermal terms, above the reactants' complex. None is on the paths above.", "list": [{"between": ["the products' complex", "an adduct"], "is_a_saddle": true, "energy_kJ_per_mol": 34.1, "changing_bonds_ang": ["Si–N 2.38"]}, {"between": ["intermediate 1", "an adduct"], "is_a_saddle": true, "energy_kJ_per_mol": 64.7, "changing_bonds_ang": ["N–H 1.35", "N–H 1.27"]}, {"between": ["intermediate 4", "a side reaction's product"], "is_a_saddle": true, "energy_kJ_per_mol": 64.7, "changing_bonds_ang": ["N–Si 2.08", "N–H 1.21", "O–H 1.32"]}, {"between": ["intermediate 4", "intermediate 2"], "is_a_saddle": true, "energy_kJ_per_mol": 65.7, "changing_bonds_ang": ["N–H 1.21", "O–H 1.32"]}, {"between": ["intermediate 2", "a side reaction's product"], "is_a_saddle": true, "energy_kJ_per_mol": 72.5, "changing_bonds_ang": ["Si–O 2.37", "Si–O 2.18"]}]}, "starts_in_the_search": 10055, "series": ["Si(NH₂)–NHSiH₃, with NH₂ or NHSiH₃ on the centre, in which what changes is the number of NHSiH₃ groups on the centre", "Si(NHSiH₃)₂(NH₂)–NHSiH₃ with each etchant"], "structures_ang": {"the separate cluster": ["N -1.683 1.967 0.838", "Si -0.598 0.756 0.290", "N 0.693 1.296 -0.725", "Si 1.184 0.576 -2.216", "N 0.126 0.011 1.661", "Si 1.791 -0.418 1.836", "N -1.451 -0.433 -0.621", "Si -1.485 -2.130 -0.303", "H -1.323 2.717 1.427", "H -2.371 2.342 0.186", "H 1.184 2.150 -0.459", "H 2.419 1.266 -2.667", "H 1.474 -0.873 -2.068", "H 0.166 0.707 -3.294", "H -0.473 -0.176 2.466", "H 2.691 0.764 1.925", "H 2.274 -1.250 0.705", "H 1.926 -1.196 3.094", "H -2.026 -0.116 -1.403", "H -2.265 -2.776 -1.390", "H -2.129 -2.464 0.996", "H -0.123 -2.722 -0.276"], "the reactants' complex": ["N 0.312 1.800 -1.517", "Si 0.472 0.165 -0.959", "N 1.321 -0.816 -2.096", "Si 2.091 -0.315 -3.560", "N -1.103 -0.503 -0.794", "Si -1.872 -1.588 -1.894", "N 1.376 0.204 0.497", "Si 2.880 -0.579 0.799", "O 0.219 1.952 2.786", "N -0.580 -2.317 1.954", "O -1.515 -0.165 3.283", "O -1.098 3.065 0.562", "O -2.924 1.023 1.190", "H 1.163 2.359 -1.593", "H -0.271 1.962 -2.339", "H 1.390 -1.814 -1.890", "H 2.783 -1.493 -4.137", "H 1.121 0.207 -4.559", "H 3.086 0.763 -3.319", "H -1.733 -0.049 -0.120", "H -1.913 -1.080 -3.292", "H -1.191 -2.909 -1.935", "H -3.268 -1.790 -1.429", "H 1.005 0.759 1.276", "H 3.980 -0.089 -0.076", "H 2.805 -2.051 0.602", "H 3.254 -0.312 2.211", "H -0.246 2.430 2.067", "H -0.393 1.225 3.037", "H 0.375 -2.607 2.177", "H -1.156 -3.162 1.962", "H -0.572 -1.961 0.994", "H -1.888 -0.405 4.144", "H -1.166 -1.024 2.865", "H -1.279 3.996 0.362", "H -0.599 2.699 -0.221", "H -2.366 1.803 0.984", "H -2.499 0.619 1.979"], "saddle 1": ["N 0.413 0.981 -1.702", "Si 0.238 -0.162 -0.366", "N -1.309 -0.887 -1.039", "Si -2.324 -0.508 -2.362", "N 1.082 -1.722 -0.412", "Si 0.646 -2.975 -1.529", "N -0.541 0.339 1.123", "Si -2.226 0.409 1.441", "O 1.868 0.620 0.317", "N 1.556 3.068 0.758", "O 0.782 -2.689 2.238", "O 2.567 -0.627 2.743", "O -0.965 3.298 -1.023", "H 0.080 0.675 -2.614", "H 1.347 1.367 -1.834", "H -1.692 -1.639 -0.466", "H -3.094 0.762 -2.219", "H -3.314 -1.602 -2.555", "H -1.549 -0.358 -3.628", "H 2.086 -1.675 -0.239", "H -0.548 -3.746 -1.103", "H 1.793 -3.928 -1.554", "H 0.431 -2.527 -2.930", "H 0.044 0.728 1.859", "H -2.382 1.022 2.792", "H -2.910 -0.912 1.492", "H -2.997 1.259 0.493", "H 1.747 1.810 0.547", "H 2.156 0.211 1.165", "H 2.323 3.644 0.402", "H 0.688 3.357 0.284", "H 1.455 3.265 1.757", "H 0.773 -2.396 1.288", "H -0.102 -2.470 2.571", "H 2.264 -0.083 3.486", "H 1.920 -1.372 2.691", "H -0.528 2.437 -1.294", "H -1.781 3.027 -0.576"], "intermediate 1": ["N 0.104 0.507 -0.993", "Si -0.033 -0.838 0.166", "N -1.581 -1.465 -0.643", "Si -2.545 -0.926 -1.944", "N 0.807 -2.354 -0.140", "Si 0.325 -3.565 -1.259", "N -0.885 -0.566 1.686", "Si -2.584 -0.531 1.927", "O 1.514 -0.143 0.973", "N 1.009 2.487 1.590", "O -1.352 2.643 -0.067", "O 3.174 3.363 -0.086", "O 3.639 0.678 -0.382", "H -0.168 0.297 -1.952", "H 1.018 0.955 -1.039", "H -1.966 -2.297 -0.198", "H -3.547 -1.971 -2.291", "H -1.738 -0.647 -3.168", "H -3.303 0.334 -1.685", "H 1.767 -2.430 0.192", "H -0.876 -4.346 -0.854", "H 1.451 -4.543 -1.343", "H 0.079 -3.086 -2.647", "H -0.338 -0.228 2.475", "H -2.806 -0.101 3.340", "H -3.274 -1.842 1.776", "H -3.320 0.443 1.074", "H 1.203 1.453 1.482", "H 1.795 -0.651 1.747", "H 1.752 2.995 1.069", "H 0.085 2.692 1.162", "H 1.014 2.760 2.577", "H -0.903 1.827 -0.456", "H -2.186 2.315 0.302", "H 2.866 3.738 -0.924", "H 3.378 2.414 -0.288", "H 3.580 0.324 -1.282", "H 2.845 0.303 0.103"], "saddle 2": ["N 0.621 0.954 -1.654", "Si -0.389 0.454 -0.117", "N -0.921 -1.002 -0.945", "Si -2.156 -2.100 -0.480", "N -1.332 1.957 -0.170", "Si -2.755 2.295 0.754", "N 1.113 0.404 0.846", "Si 1.173 0.794 2.533", "O 0.594 3.975 0.669", "N 1.472 -2.510 0.839", "O 2.388 -0.711 -2.340", "O 1.715 -3.186 -1.849", "O -1.340 0.033 1.347", "H 1.091 1.853 -1.519", "H 0.017 1.088 -2.469", "H -0.508 -1.192 -1.856", "H -3.503 -1.489 -0.322", "H -2.261 -3.137 -1.545", "H -1.860 -2.813 0.796", "H -1.304 2.451 -1.061", "H -3.306 3.574 0.214", "H -2.480 2.526 2.194", "H -3.849 1.295 0.646", "H 1.965 0.664 0.347", "H 2.594 1.092 2.866", "H 0.755 -0.354 3.381", "H 0.363 1.970 2.938", "H 0.405 4.689 0.042", "H -0.054 3.268 0.434", "H 0.662 -2.935 1.301", "H 1.372 -1.462 0.850", "H 2.321 -2.783 1.344", "H 1.952 -2.238 -2.119", "H 2.630 -0.509 -3.255", "H 1.528 -2.840 -0.159", "H 0.849 -3.358 -2.248", "H 1.560 0.075 -2.030", "H -1.122 -0.793 1.799"], "intermediate 2": ["N 0.257 0.827 -1.741", "Si -0.831 0.283 -0.095", "N -1.448 -1.075 -1.033", "Si -2.843 -2.017 -0.601", "N -1.590 1.855 -0.175", "Si -2.998 2.375 0.673", "N 0.711 0.109 0.747", "Si 0.931 -0.856 2.171", "O 1.133 2.863 1.577", "N 3.999 0.180 -0.285", "O 2.417 -1.194 -2.154", "O 0.661 -3.054 -0.975", "O -1.772 -0.253 1.278", "H 0.788 1.687 -1.573", "H -0.332 1.009 -2.558", "H -1.304 -1.036 -2.041", "H -4.062 -1.227 -0.295", "H -3.154 -2.860 -1.789", "H -2.580 -2.932 0.536", "H -1.262 2.522 -0.871", "H -3.265 3.782 0.271", "H -2.824 2.349 2.151", "H -4.218 1.579 0.371", "H 1.555 0.146 0.177", "H 0.268 -0.256 3.355", "H 2.394 -0.905 2.438", "H 0.455 -2.259 2.043", "H 0.324 3.306 1.279", "H 0.984 1.921 1.325", "H 4.076 -0.248 0.641", "H 3.745 1.159 -0.132", "H 4.943 0.187 -0.679", "H 2.964 -0.738 -1.457", "H 1.906 -1.887 -1.682", "H -0.070 -2.392 -0.906", "H 0.831 -3.334 -0.063", "H 0.952 0.110 -2.015", "H -1.742 0.272 2.088"], "saddle 3": ["N 0.257 1.302 -2.374", "Si 0.481 -0.251 -1.110", "N 0.243 0.807 0.265", "Si 1.112 2.183 0.811", "N 2.085 -0.494 -1.717", "Si 3.188 -1.821 -1.610", "N 0.551 -1.790 0.087", "Si 1.317 -1.555 1.665", "O -3.136 0.318 0.581", "N -2.041 1.232 2.991", "O -2.417 2.159 -1.324", "O -1.948 -2.081 0.227", "O -0.869 -0.862 -1.879", "H 0.959 2.044 -2.312", "H -0.661 1.720 -2.154", "H -0.634 0.630 0.759", "H 0.380 3.464 0.605", "H 1.414 2.093 2.265", "H 2.386 2.254 0.054", "H 2.421 0.223 -2.359", "H 2.571 -3.102 -2.049", "H 4.340 -1.515 -2.492", "H 3.691 -2.051 -0.231", "H 0.847 -2.661 -0.366", "H 1.791 -2.885 2.131", "H 0.312 -1.049 2.626", "H 2.476 -0.640 1.619", "H -2.760 -0.597 0.472", "H -2.766 0.647 1.448", "H -2.730 1.186 3.745", "H -1.248 0.656 3.286", "H -1.708 2.198 2.963", "H -0.622 -2.006 0.260", "H -3.177 2.215 -1.921", "H -2.668 1.466 -0.658", "H -2.254 -2.990 0.351", "H 0.229 1.008 -3.355", "H -1.411 -1.454 -1.298"], "intermediate 3": ["N -0.643 -0.303 1.815", "Si 0.257 0.206 0.115", "N -0.555 1.743 0.092", "Si -1.560 2.606 1.203", "N 1.821 0.128 0.909", "Si 2.815 1.475 1.323", "N 1.151 0.662 -1.618", "Si 2.541 -0.382 -2.044", "O -1.769 -2.926 0.488", "N -0.906 0.506 -3.651", "O -3.488 -1.142 1.256", "O 0.048 -3.180 2.317", "O -0.323 -1.132 -0.639", "H -0.302 -1.232 2.113", "H -1.668 -0.404 1.738", "H -0.408 2.284 -0.760", "H -0.973 2.618 2.569", "H -1.682 4.000 0.711", "H -2.926 2.031 1.333", "H 1.933 -0.663 1.547", "H 4.185 1.004 1.646", "H 2.871 2.404 0.167", "H 2.325 2.258 2.493", "H 1.471 1.637 -1.610", "H 2.605 -0.444 -3.526", "H 3.775 0.248 -1.532", "H 2.365 -1.741 -1.506", "H -0.904 -1.845 -0.184", "H -2.004 -3.644 -0.116", "H 0.414 0.618 -2.374", "H -1.783 0.879 -3.280", "H -1.086 -0.470 -3.897", "H -0.650 -3.201 1.577", "H -2.900 -1.890 0.900", "H -3.762 -0.639 0.476", "H 0.885 -3.402 1.884", "H -0.441 0.330 2.593", "H -0.726 1.001 -4.528"], "saddle 4": ["N -0.623 -0.281 1.853", "Si 0.253 0.182 0.092", "N -0.517 1.749 0.095", "Si -1.525 2.606 1.204", "N 1.832 0.115 0.870", "Si 2.770 1.479 1.342", "N 1.167 0.682 -1.661", "Si 2.569 -0.345 -2.061", "O -1.730 -2.857 0.371", "N -0.902 0.480 -3.718", "O -3.538 -1.172 1.380", "O 0.004 -3.239 2.360", "O -0.350 -1.133 -0.615", "H -0.287 -1.211 2.142", "H -1.648 -0.371 1.806", "H -0.365 2.293 -0.753", "H -0.932 2.655 2.567", "H -1.682 3.991 0.695", "H -2.879 2.007 1.358", "H 1.982 -0.708 1.456", "H 4.136 1.034 1.722", "H 2.863 2.429 0.206", "H 2.216 2.240 2.499", "H 1.473 1.662 -1.652", "H 2.668 -0.414 -3.542", "H 3.794 0.290 -1.532", "H 2.399 -1.710 -1.532", "H -1.058 -2.016 -0.121", "H -1.930 -3.518 -0.306", "H 0.435 0.623 -2.415", "H -1.782 0.844 -3.346", "H -1.069 -0.503 -3.947", "H -0.636 -3.234 1.593", "H -2.959 -1.858 0.943", "H -3.875 -0.629 0.654", "H 0.859 -3.474 1.970", "H -0.394 0.350 2.626", "H -0.738 0.963 -4.605"], "intermediate 4": ["N -0.952 -1.699 1.512", "Si 0.127 -0.334 0.473", "N -1.026 0.925 0.930", "Si -1.227 1.557 2.530", "N 1.447 -0.565 1.589", "Si 2.879 0.336 1.923", "N 1.201 1.006 -0.631", "Si 2.215 0.159 -1.836", "O -2.140 -0.895 -2.407", "N -0.985 2.138 -2.193", "O -3.571 -0.026 -0.172", "O 0.804 -3.633 -1.008", "O -0.076 -1.180 -0.876", "H -1.080 -1.529 2.514", "H -0.535 -2.629 1.419", "H -1.086 1.668 0.231", "H -0.071 2.357 3.020", "H -2.423 2.437 2.555", "H -1.427 0.435 3.480", "H 1.344 -1.358 2.221", "H 3.492 -0.212 3.157", "H 3.882 0.264 0.825", "H 2.591 1.782 2.117", "H 1.689 1.761 -0.137", "H 3.358 1.060 -2.139", "H 2.757 -1.106 -1.308", "H 1.438 -0.037 -3.075", "H -1.317 -1.031 -1.822", "H -2.363 -1.772 -2.749", "H 0.442 1.498 -1.174", "H -1.648 2.821 -1.820", "H -1.530 1.318 -2.472", "H 1.767 -3.560 -1.070", "H -3.190 -0.370 -1.012", "H -2.776 0.305 0.303", "H 0.479 -2.677 -0.951", "H -1.887 -1.761 1.101", "H -0.603 2.545 -3.049"], "saddle 5": ["N -1.139 -1.682 1.555", "Si 0.024 -0.454 0.581", "N -0.999 0.934 0.838", "Si -1.205 1.775 2.336", "N 1.319 -0.648 1.713", "Si 2.762 0.244 2.022", "N 1.430 1.017 -0.643", "Si 2.358 0.052 -1.790", "O -2.063 -0.881 -2.439", "N -1.027 2.186 -2.066", "O -3.585 0.027 -0.281", "O 0.825 -3.669 -1.023", "O -0.064 -1.209 -0.815", "H -1.319 -1.437 2.535", "H -0.767 -2.637 1.552", "H -1.013 1.554 0.019", "H -0.058 2.645 2.711", "H -2.412 2.637 2.253", "H -1.389 0.775 3.417", "H 1.211 -1.437 2.351", "H 3.349 -0.292 3.275", "H 3.781 0.120 0.946", "H 2.502 1.696 2.194", "H 1.964 1.762 -0.188", "H 3.592 0.805 -2.152", "H 2.792 -1.238 -1.216", "H 1.573 -0.155 -3.025", "H -1.271 -1.034 -1.822", "H -2.282 -1.751 -2.800", "H 0.645 1.493 -1.121", "H -0.534 2.628 -2.846", "H -1.778 2.829 -1.803", "H 1.787 -3.594 -1.094", "H -3.174 -0.329 -1.101", "H -2.809 0.364 0.216", "H 0.503 -2.718 -0.937", "H -2.052 -1.727 1.090", "H -1.478 1.348 -2.442"], "the products' complex": ["N 1.172 2.198 0.261", "Si 0.730 0.284 0.808", "N 2.394 0.120 1.318", "Si 3.229 -1.364 1.576", "N -0.511 0.952 1.838", "Si -1.825 0.100 2.554", "N -0.325 -2.447 -1.860", "Si -2.046 -2.708 -1.801", "O 0.322 -1.378 1.185", "N -2.440 1.290 -1.217", "O -1.349 3.662 -0.434", "O 2.587 0.434 -2.445", "O 0.402 0.063 -0.832", "H 0.341 2.714 -0.074", "H 1.861 2.219 -0.495", "H 2.995 0.942 1.313", "H 3.202 -2.281 0.405", "H 2.718 -2.138 2.740", "H 4.653 -1.029 1.852", "H -0.584 1.964 1.923", "H -1.393 -0.929 3.539", "H -2.656 1.098 3.281", "H -2.707 -0.588 1.573", "H 0.088 -2.422 -2.795", "H -2.478 -4.069 -2.224", "H -2.498 -2.492 -0.407", "H -2.677 -1.717 -2.705", "H 0.242 -3.072 -1.283", "H 0.411 -1.632 2.113", "H -1.590 0.721 -1.169", "H -3.120 0.873 -0.578", "H -1.322 4.256 -1.198", "H -1.824 2.833 -0.760", "H 1.564 2.751 1.029", "H 3.334 0.149 -1.899", "H 1.797 0.300 -1.865", "H 0.126 -0.852 -1.107", "H -2.823 1.195 -2.159"]}, "run_times": ["search by a learned potential (OrbMol-v2) plus a model of solvation (38 atoms): 1,307 s on 32 vCPUs (Intel Xeon).", "convergence of saddles, with the descents to their ends, by B3LYP-D4 in C-PCM water, in PySCF, 10 runs (38 atoms): 780 to 2,260 s each on 16 vCPUs (AMD EPYC, Intel Xeon).", "relaxation of the lowest candidates by B3LYP-D4 in C-PCM water, in PySCF, 6 runs (38 atoms): 645 to 1,056 s each on 16 vCPUs (AMD EPYC, Intel Xeon).", "vibrations by B3LYP-D4 in C-PCM water, in PySCF, 11 runs (38 atoms): 1,337 to 2,359 s each on 32 vCPUs (AMD EPYC, Intel Xeon).", "def2-TZVPD single points in PySCF, in four functionals in SMD water, and in ωB97M-V also in C-PCM and a vacuum, 13 runs (38 atoms): 855 to 1,526 s each on 8 vCPUs (AMD EPYC, Intel Xeon).", "search by a learned potential (OrbMol-v2) plus a model of solvation, 3 runs (16 to 22 atoms): 270 to 445 s each on 16 vCPUs (AMD EPYC).", "relaxation of the lowest candidates by B3LYP-D4 in C-PCM water, in PySCF, 2 runs (18 to 22 atoms): 179 to 413 s each on 8 vCPUs (AMD EPYC).", "vibrations by B3LYP-D4 in C-PCM water, in PySCF, 2 runs (18 to 22 atoms): 224 to 444 s each on 16 vCPUs (AMD EPYC).", "relaxation of the lowest candidates by B3LYP-D4 in C-PCM water, in PySCF, 3 runs (3 to 16 atoms): 17 to 155 s each on 4 vCPUs (AMD EPYC).", "vibrations by B3LYP-D4 in C-PCM water, in PySCF, 3 runs (3 to 16 atoms): 7 to 267 s each on 4 vCPUs (AMD EPYC).", "search by a learned potential (OrbMol-v2) plus a model of solvation, 2 runs (3 to 7 atoms): 10 to 22 s each on 4 vCPUs (AMD EPYC).", "def2-TZVPD single points in PySCF, in four functionals in SMD water, and in ωB97M-V also in C-PCM and a vacuum, 5 runs (3 to 22 atoms): 18 to 417 s each on 4 vCPUs (AMD EPYC)."]}